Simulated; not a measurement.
{"series": "Sb in place of the Si on the dangling bonds in a stack of SiO₂ on Si₃N₄", "what_changes": "the site", "about": "These values are gathered from the members' own records, and the series may have further members that aren't given here. A pair of members is compared in the methods that have both. The methods disagree on it if two put it in opposite orders, each by more than any stated margin, and it's otherwise too close to tell if one is within that margin. Signs are counted likewise. A percentage is null where the mean size is within the margin. Agreement between methods doesn't show that they're right.", "quantities": [{"quantity": "the energy that passivation takes up, in eV, with atoms exchanged with their elements and the Fermi level at mid-gap in amorphous Si₃N₄", "methods_and_checks": ["Plane-wave PAW DFT, with waves that fade out about a cutoff of 510 eV and end at 561, the one k-point (¼, ¼, ¼) and 0.01 eV of Gaussian smearing. The meta-GGA r²SCAN and the screened hybrid HSE06 each relaxed all the atoms, at a fixed lattice. The learned potential PET-MAD proposed the forms. Each defect is in its lowest held charge, and a group such as OH is whole unless a note says otherwise. A layer's band edges are calculated apart, in the same functional on a k-mesh, and lined up by the potential at its inner atoms. They are the bulk material's, and lack a thin layer's confinement, though a monolayer's are those of the lone sheet. A crystal's have r²SCAN's shift from spin–orbit coupling, which nothing else has, and a glass's lie in the tails of its bands. Against 10 measured activation energies of H₂'s reaction with dangling bonds and of the H's loss, with zero-point terms, HSE06 was 0.35 eV off on average (16% of their size). That missed our marks, but beat predicting no change between like cases. The others' mean misses were: HISS 0.36 eV (17%), r²SCAN 0.39 eV (18%). At the Si and Ge of a channel, its barriers counted from H₂ in the gas were on average 0.33 eV too low (21%), and its energies to free an H atom 0.48 eV too high (18%). Some of the measured barriers count from H₂ dissolved in the oxide, which could move that first error by 0.1 eV (6%) either way. Those are all in Si, SiGe, SiC or SiO₂, and no other material's, passivant's or step's energy was checked. r²SCAN's anharmonic X–H stretches were on average 2.6% from 12 measured ones, some of them on free surfaces. That failed our check, as it did no better between like cases than predicting no change. Against 10 measured levels of dangling bonds at Si and SiC under SiO₂, HSE06 was 0.58 eV off on average (28% of the gap). That failed our check, as it did no better between like cases than predicting no change. On Si its +1/0 levels were on average 0.31 eV too low (28%), and its 0/−1 levels 0.13 eV too high (12%). On SiC those of a C adatom over a second-layer C, which may not be the measured centre, were 2.01 eV too high (62%). Against 46 measured levels of main-group defects in bulk crystals, placed in the middle of such stacks' channels, HSE06 gave a value for 43, and was 0.13 eV off on average (7% of the gap). That missed our marks, but beat predicting no change between like cases. Against 24 measured levels of transition metals placed likewise, HSE06 was 0.18 eV off on average (13% of the gap). That passed our check. Against 9 measured levels in insulators, which are less surely assigned, HSE06 gave a value for 7, and was 0.54 eV off on average (8% of the insulator's calculated gap), mostly too low. That missed our marks, but beat predicting no change between like cases. Against 36 measured valence offsets at insulators, HSE06 was 0.73 eV off on average (36% of their size), mostly too low. That missed our marks, but beat predicting no change between like cases. HSE06's isotropic hyperfine couplings were a median of 22% from 9 measured ones. That missed our marks, but beat predicting no change between like cases. For SiO₂ on Si₃N₄, the HSE06 barrier for holes from amorphous Si₃N₄ into amorphous SiO₂, as a mean over its interfaces, is 0.28 eV (11%) under one laboratory's measurement. At the nitride's K centre (a dangling bond on Si with three N behind it), HSE06 had the neutral's spin on that Si, as measured, at 6 of 6 sites, and the measured negative U at 2 of 6 sites (with no value at 1). The mean of its two levels was 1.22 eV too low (27% of the gap). This is no independent check. "], "members": [{"member": "a dangling bond on Si, backed by three N, at H91, 6.8 Å into the amorphous Si₃N₄ from interface 1, Si₃N₄ under SiO₂", "note": "At mid-gap HSE06 has the charge +1 when bare, and 0 with the passivant. Bare: In r²SCAN charge 0 lies 0.72 eV lower, by its relaxation alone, once the defect has moved to a site nearby, which isn't counted here. With the passivant: In HSE06's charge −2 every held start rebonded, so that the defect left the site at which it was made, or spread into the glass. A level to a charge that stayed includes that rearrangement, which needn't be undone when the carrier returns.", "HSE06": 3.18, "HISS": 3.45, "r²SCAN": 2.85}, {"member": "a dangling bond on Si, backed by three N, at H95, 2.0 Å into the amorphous Si₃N₄ from interface 1, Si₃N₄ under SiO₂", "HSE06": 1.03, "HISS": 1.15, "r²SCAN": 1.03}, {"member": "a dangling bond on Si, backed by two N and one O, at H93, 0.7 Å into the amorphous Si₃N₄ from interface 2, Si₃N₄ under SiO₂", "note": "With the passivant: In HSE06's charge −2 the substitute has changed its bonds, so that the defect left the site at which it was made. Such a charge's energies and levels include that rearrangement.", "HSE06": 1.12, "HISS": 1.3, "r²SCAN": 1.14}], "agreement": {"margin": 0.05, "all methods": {"on_each_member's_sign": {"agree": 3, "disagree": 0}, "on_each_pair's_order": {"agree": 3, "disagree": 0}}, "HISS against HSE06": {"on_each_member's_sign": {"agree": 3, "disagree": 0}, "on_each_pair's_order": {"agree": 3, "disagree": 0}, "mean_difference": 0.19, "mean_absolute_difference_as_percent_of_the_mean_size": 10.7, "mean_absolute_difference_in_changes_between_members_as_percent_of_their_mean_size": 7.0}, "r²SCAN against HSE06": {"on_each_member's_sign": {"agree": 3, "disagree": 0}, "on_each_pair's_order": {"agree": 3, "disagree": 0}, "mean_difference": -0.103, "mean_absolute_difference_as_percent_of_the_mean_size": 6.6, "mean_absolute_difference_in_changes_between_members_as_percent_of_their_mean_size": 16.3}}}, {"quantity": "the level 0/−1 with the passivant, in eV over the valence edge of amorphous Si₃N₄", "methods_and_checks": ["Plane-wave PAW DFT, with waves that fade out about a cutoff of 510 eV and end at 561, the one k-point (¼, ¼, ¼) and 0.01 eV of Gaussian smearing. The meta-GGA r²SCAN and the screened hybrid HSE06 each relaxed all the atoms, at a fixed lattice. The learned potential PET-MAD proposed the forms. Each defect is in its lowest held charge, and a group such as OH is whole unless a note says otherwise. A layer's band edges are calculated apart, in the same functional on a k-mesh, and lined up by the potential at its inner atoms. They are the bulk material's, and lack a thin layer's confinement, though a monolayer's are those of the lone sheet. A crystal's have r²SCAN's shift from spin–orbit coupling, which nothing else has, and a glass's lie in the tails of its bands. Against 10 measured activation energies of H₂'s reaction with dangling bonds and of the H's loss, with zero-point terms, HSE06 was 0.35 eV off on average (16% of their size). That missed our marks, but beat predicting no change between like cases. The others' mean misses were: HISS 0.36 eV (17%), r²SCAN 0.39 eV (18%). At the Si and Ge of a channel, its barriers counted from H₂ in the gas were on average 0.33 eV too low (21%), and its energies to free an H atom 0.48 eV too high (18%). Some of the measured barriers count from H₂ dissolved in the oxide, which could move that first error by 0.1 eV (6%) either way. Those are all in Si, SiGe, SiC or SiO₂, and no other material's, passivant's or step's energy was checked. r²SCAN's anharmonic X–H stretches were on average 2.6% from 12 measured ones, some of them on free surfaces. That failed our check, as it did no better between like cases than predicting no change. Against 10 measured levels of dangling bonds at Si and SiC under SiO₂, HSE06 was 0.58 eV off on average (28% of the gap). That failed our check, as it did no better between like cases than predicting no change. On Si its +1/0 levels were on average 0.31 eV too low (28%), and its 0/−1 levels 0.13 eV too high (12%). On SiC those of a C adatom over a second-layer C, which may not be the measured centre, were 2.01 eV too high (62%). Against 46 measured levels of main-group defects in bulk crystals, placed in the middle of such stacks' channels, HSE06 gave a value for 43, and was 0.13 eV off on average (7% of the gap). That missed our marks, but beat predicting no change between like cases. Against 24 measured levels of transition metals placed likewise, HSE06 was 0.18 eV off on average (13% of the gap). That passed our check. Against 9 measured levels in insulators, which are less surely assigned, HSE06 gave a value for 7, and was 0.54 eV off on average (8% of the insulator's calculated gap), mostly too low. That missed our marks, but beat predicting no change between like cases. Against 36 measured valence offsets at insulators, HSE06 was 0.73 eV off on average (36% of their size), mostly too low. That missed our marks, but beat predicting no change between like cases. HSE06's isotropic hyperfine couplings were a median of 22% from 9 measured ones. That missed our marks, but beat predicting no change between like cases. For SiO₂ on Si₃N₄, the HSE06 barrier for holes from amorphous Si₃N₄ into amorphous SiO₂, as a mean over its interfaces, is 0.28 eV (11%) under one laboratory's measurement. At the nitride's K centre (a dangling bond on Si with three N behind it), HSE06 had the neutral's spin on that Si, as measured, at 6 of 6 sites, and the measured negative U at 2 of 6 sites (with no value at 1). The mean of its two levels was 1.22 eV too low (27% of the gap). This is no independent check. "], "members": [{"member": "a dangling bond on Si, backed by three N, at H91, 6.8 Å into the amorphous Si₃N₄ from interface 1, Si₃N₄ under SiO₂", "note": "In HSE06 these two charges are never the lowest together. Bare: In r²SCAN charge 0 lies 0.72 eV lower, by its relaxation alone, once the defect has moved to a site nearby, which isn't counted here. With the passivant: In HSE06's charge −2 every held start rebonded, so that the defect left the site at which it was made, or spread into the glass. A level to a charge that stayed includes that rearrangement, which needn't be undone when the carrier returns.", "HSE06": 3.03, "HISS": 3.61, "TASK": 2.52, "r²SCAN": 2.32}, {"member": "a dangling bond on Si, backed by three N, at H95, 2.0 Å into the amorphous Si₃N₄ from interface 1, Si₃N₄ under SiO₂", "note": "In HSE06 these two charges are never the lowest together. ", "HSE06": 4.25, "HISS": 4.84, "TASK": 3.91, "r²SCAN": 3.52}, {"member": "a dangling bond on Si, backed by two N and one O, at H93, 0.7 Å into the amorphous Si₃N₄ from interface 2, Si₃N₄ under SiO₂", "note": "With the passivant: In HSE06's charge −2 the substitute has changed its bonds, so that the defect left the site at which it was made. Such a charge's energies and levels include that rearrangement.", "HSE06": 3.05, "HISS": 3.55, "TASK": 2.48, "r²SCAN": 2.33}], "agreement": {"margin": 0.05, "HISS against HSE06": {"on_each_member's_sign": {"agree": 3, "disagree": 0}, "on_each_pair's_order": {"agree": 2, "disagree": 0, "too_close_to_tell": 1}, "mean_difference": 0.557, "mean_absolute_difference_as_percent_of_the_mean_size": 16.2, "mean_absolute_difference_in_changes_between_members_as_percent_of_their_mean_size": 7.4}, "TASK against HSE06": {"on_each_member's_sign": {"agree": 3, "disagree": 0}, "on_each_pair's_order": {"agree": 2, "disagree": 0, "too_close_to_tell": 1}, "mean_difference": -0.473, "mean_absolute_difference_as_percent_of_the_mean_size": 13.7, "mean_absolute_difference_in_changes_between_members_as_percent_of_their_mean_size": 18.9}, "r²SCAN against HSE06": {"on_each_member's_sign": {"agree": 3, "disagree": 0}, "on_each_pair's_order": {"agree": 2, "disagree": 0, "too_close_to_tell": 1}, "mean_difference": -0.72, "mean_absolute_difference_as_percent_of_the_mean_size": 20.9, "mean_absolute_difference_in_changes_between_members_as_percent_of_their_mean_size": 1.6}}}, {"quantity": "the level −1/−2 with the passivant, in eV over the valence edge of amorphous Si₃N₄", "methods_and_checks": ["Plane-wave PAW DFT, with waves that fade out about a cutoff of 510 eV and end at 561, the one k-point (¼, ¼, ¼) and 0.01 eV of Gaussian smearing. The meta-GGA r²SCAN and the screened hybrid HSE06 each relaxed all the atoms, at a fixed lattice. The learned potential PET-MAD proposed the forms. Each defect is in its lowest held charge, and a group such as OH is whole unless a note says otherwise. A layer's band edges are calculated apart, in the same functional on a k-mesh, and lined up by the potential at its inner atoms. They are the bulk material's, and lack a thin layer's confinement, though a monolayer's are those of the lone sheet. A crystal's have r²SCAN's shift from spin–orbit coupling, which nothing else has, and a glass's lie in the tails of its bands. Against 10 measured activation energies of H₂'s reaction with dangling bonds and of the H's loss, with zero-point terms, HSE06 was 0.35 eV off on average (16% of their size). That missed our marks, but beat predicting no change between like cases. The others' mean misses were: HISS 0.36 eV (17%), r²SCAN 0.39 eV (18%). At the Si and Ge of a channel, its barriers counted from H₂ in the gas were on average 0.33 eV too low (21%), and its energies to free an H atom 0.48 eV too high (18%). Some of the measured barriers count from H₂ dissolved in the oxide, which could move that first error by 0.1 eV (6%) either way. Those are all in Si, SiGe, SiC or SiO₂, and no other material's, passivant's or step's energy was checked. r²SCAN's anharmonic X–H stretches were on average 2.6% from 12 measured ones, some of them on free surfaces. That failed our check, as it did no better between like cases than predicting no change. Against 10 measured levels of dangling bonds at Si and SiC under SiO₂, HSE06 was 0.58 eV off on average (28% of the gap). That failed our check, as it did no better between like cases than predicting no change. On Si its +1/0 levels were on average 0.31 eV too low (28%), and its 0/−1 levels 0.13 eV too high (12%). On SiC those of a C adatom over a second-layer C, which may not be the measured centre, were 2.01 eV too high (62%). Against 46 measured levels of main-group defects in bulk crystals, placed in the middle of such stacks' channels, HSE06 gave a value for 43, and was 0.13 eV off on average (7% of the gap). That missed our marks, but beat predicting no change between like cases. Against 24 measured levels of transition metals placed likewise, HSE06 was 0.18 eV off on average (13% of the gap). That passed our check. Against 9 measured levels in insulators, which are less surely assigned, HSE06 gave a value for 7, and was 0.54 eV off on average (8% of the insulator's calculated gap), mostly too low. That missed our marks, but beat predicting no change between like cases. Against 36 measured valence offsets at insulators, HSE06 was 0.73 eV off on average (36% of their size), mostly too low. That missed our marks, but beat predicting no change between like cases. HSE06's isotropic hyperfine couplings were a median of 22% from 9 measured ones. That missed our marks, but beat predicting no change between like cases. For SiO₂ on Si₃N₄, the HSE06 barrier for holes from amorphous Si₃N₄ into amorphous SiO₂, as a mean over its interfaces, is 0.28 eV (11%) under one laboratory's measurement. At the nitride's K centre (a dangling bond on Si with three N behind it), HSE06 had the neutral's spin on that Si, as measured, at 6 of 6 sites, and the measured negative U at 2 of 6 sites (with no value at 1). The mean of its two levels was 1.22 eV too low (27% of the gap). This is no independent check. "], "members": [{"member": "a dangling bond on Si, backed by three N, at H91, 6.8 Å into the amorphous Si₃N₄ from interface 1, Si₃N₄ under SiO₂", "note": "In HSE06 these two charges are never the lowest together. Bare: In r²SCAN charge 0 lies 0.72 eV lower, by its relaxation alone, once the defect has moved to a site nearby, which isn't counted here. With the passivant: In HSE06's charge −2 every held start rebonded, so that the defect left the site at which it was made, or spread into the glass. A level to a charge that stayed includes that rearrangement, which needn't be undone when the carrier returns.", "HSE06": 2.52, "HISS": 3.04, "TASK": 2.22, "r²SCAN": 1.95}, {"member": "a dangling bond on Si, backed by two N and one O, at H93, 0.7 Å into the amorphous Si₃N₄ from interface 2, Si₃N₄ under SiO₂", "note": "With the passivant: In HSE06's charge −2 the substitute has changed its bonds, so that the defect left the site at which it was made. Such a charge's energies and levels include that rearrangement.", "HSE06": 3.57, "HISS": 4.19, "TASK": 3.17, "r²SCAN": 2.93}], "agreement": {"margin": 0.05, "HISS against HSE06": {"on_each_member's_sign": {"agree": 2, "disagree": 0}, "on_each_pair's_order": {"agree": 1, "disagree": 0}, "mean_difference": 0.57, "mean_absolute_difference_as_percent_of_the_mean_size": 18.7, "mean_absolute_difference_in_changes_between_members_as_percent_of_their_mean_size": 9.5}, "TASK against HSE06": {"on_each_member's_sign": {"agree": 2, "disagree": 0}, "on_each_pair's_order": {"agree": 1, "disagree": 0}, "mean_difference": -0.35, "mean_absolute_difference_as_percent_of_the_mean_size": 11.5, "mean_absolute_difference_in_changes_between_members_as_percent_of_their_mean_size": 9.5}, "r²SCAN against HSE06": {"on_each_member's_sign": {"agree": 2, "disagree": 0}, "on_each_pair's_order": {"agree": 1, "disagree": 0}, "mean_difference": -0.605, "mean_absolute_difference_as_percent_of_the_mean_size": 19.9, "mean_absolute_difference_in_changes_between_members_as_percent_of_their_mean_size": 6.7}}}]}